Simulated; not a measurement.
{"formula": "CePdSbH", "space_group": "P3m1", "property": "magnetic ground state among collinear orders", "method": {"name": "r²SCAN", "program": "dft", "known_error": "On compounds of Ce, Yb and the actinides in our tests, it told rightly whether a magnet has a net moment or is an antiferromagnet in 29 of 41, and gave moments to 30 of 43 that have no magnetic order. Its competing phases and elements may have used any of our builds. Put on one zero, their energies agreed within 0.13 meV per atom in nine of ten, but about one magnetic run in fifty ended in another state."}, "notes": ["The moments are spins alone, and a site's is that within a sphere whose radius is about 0.4 of its atom's shortest bond.", "The values with spin–orbit coupling rest on a further run, with no atom moved and the spins started along c. All the others leave it out. A small change in Ce's spin doesn't show that the coupling matters little.", "r²SCAN leaves the 4f electron of trivalent Ce at the Fermi level, which can make an insulator a metal. A partly filled 4f shell has several states in r²SCAN, and a calculation can end in one that is up to 0.1 eV per atom above the lowest.", "r²SCAN can give a metal moments that are too large, or that the real one lacks, and can choose the wrong order.", "The moment on Ce is the spin alone, without the orbital moment, which opposes the spin and is usually larger."], "caution": "Some of these results are doubtful; see the notes after them.", "values": {"magnetic_order": "antiferromagnetic", "kind_of_order_is_decided_in_this_method": false, "net_moment_μB_per_formula_unit": 0.0, "site_moments_μB": {"Ce": [0.94, -0.94]}, "with_spin_orbit": {"sizes_of_spin_moments_μB": {"Ce": 0.91}}, "without_it_on_the_same_k_points": {"sizes_of_spin_moments_μB": {"Ce": 0.94}}, "list_of_orders": [{"order": "parallel spins", "energy_meV_per_magnetic_atom": 0}, {"order": "the ground state's order (spins opposed in none of the Ce–Ce pairs at 4.18 Å and 2/3 at 4.57 Å)", "energy_meV_per_magnetic_atom": 0.3}, {"order": "spins opposed in all of the Ce–Ce pairs at 4.18 Å and 2/3 at 4.57 Å", "energy_meV_per_magnetic_atom": 3.8}, {"order": "spins opposed in half of the Ce–Ce pairs at 4.18 Å and 1/3 at 4.57 Å", "energy_meV_per_magnetic_atom": 12.0}]}, "structure": {"cell": {"a": 4.569, "c": 4.183}, "sites": [["Ce", "1a", 0, 0, 0], ["Pd", "1b", "1/3", "2/3", 0.4402], ["Sb", "1c", "2/3", "1/3", 0.5214], ["H", "1b", "1/3", "2/3", 0.0233]], "relaxed_in": "r²SCAN", "starting_structure": "a calculated one from the Alexandria database"}, "ground_state": {"method": "r²SCAN", "program": "dft", "energy_above_hull_meV_per_atom": 0}, "notes_on_the_results": {"notes": ["By their coarse meshes of k-points, the list's energies can be several meV off.", "The magnetic order is undecided, since the lowest states are too close to rank with confidence. One of them has a net moment of 1.0 μB per formula unit, and the values are for another. Spins are parallel out to 4.18 Å, and opposed in 2/3 of the Ce–Ce pairs at 4.57 Å and in 2/3 at 6.19 Å. The spins form alternating (100) layers, 4.0 Å apart.", "This is the lowest state found from six collinear starts. The list's distances and energies, per Ce, are from rougher runs with fewer k-points, on the structure relaxed from parallel spins. With the full k-points, and relaxed only where that promised a gain, this state lies 1.3 meV per Ce below parallel spins. Relaxing this order promised next to no gain, so its structure is the one to which the parallel start relaxed. The list leaves out further states, from +29 up."]}}